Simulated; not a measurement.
{"formula": "Tl2AgPdF6", "space_group": "I4/m", "property": "band gap", "method": {"name": "HSE06, without phonons or spin–orbit coupling", "program": "dft", "known_error": "In our one test on a magnet of a 4d or 5d metal HSE06's gap was about 2 eV wider than the measured one, and in 44 magnetic insulators of 3d metals it missed by 0.7 eV on average."}, "notes": ["The least direct gap is taken within one spin.", "Spin–orbit coupling, which is left out, may narrow or close this gap.", "In our tests on 202 insulators with thallium, it took 0.15 eV off the gap in the median, and up to 1.0.", "HSE06's band edges were sought on its k-mesh, at points where the ground state's bands lie at or near their edges, and where its own levels pointed to a narrower gap. So a place that symmetry doesn't fix is usually taken from those bands, and is only rough.", "HSE06 with spin–orbit coupling isn't set up here for magnets.", "Coordinates of k are in the reciprocal axes of the conventional cell.", "The remaining notes are on the crystal's structure and ground state.", "Without a U, r²SCAN can turn an insulating oxide or halide with moments into a metal.", "r²SCAN can give a metal moments that are too large, or that the real one lacks, and can choose the wrong order."], "caution": "The crystal's structure or ground state is in some doubt; see the notes after the results.", "structure": {"cell": {"a": 6.113, "c": 8.719}, "sites": [["Tl", "4d", 0, 0.5, 0.25], ["Ag", "2a", 0, 0, 0], ["Pd", "2b", 0, 0, 0.5], ["F", "4e", 0, 0, 0.258], ["F", "8h", 0.247, 0.2816, 0]], "relaxed_in": "r²SCAN", "starting_structure": "a calculated one from the Open Quantum Materials Database"}, "values": {"band_gap_eV": 0.3, "gap_type": "indirect", "valence_top_at": "Γ", "conduction_bottom_at": "zone-boundary point k = (0.5, 0, 0.5)", "least_direct_gap_eV": 0.77, "least_direct_gap_at": "near k = (0.42, 0, 0)", "band_gap_with_spin_orbit_eV": null, "sizes_of_the_largest_moments_within_atomic_spheres_μB": {"Pd": 0.72}}, "ground_state": {"method": "r²SCAN", "program": "dft", "energy_above_hull_meV_per_atom": 10, "band_gap_eV": 0.0, "band_gap_with_spin_orbit_eV": 0.0, "magnetic_order": "ferromagnetic"}, "notes_on_the_results": {"notes": ["Both edges belong to the majority spin.", "The remaining notes are on the crystal's structure and ground state.", "The Pd ions lie on a symmetry axis and, by a rough count from the net moment, may have their d level partly filled, and no run started from a Jahn–Teller distortion that alternates from ion to ion. So r²SCAN could have missed a gap that needs such a distortion, or an order of the orbitals or charges."]}, "run_times": {"this_property": ["HSE06 single point with band energies, 4 runs (10 atoms, 5×5×5 k-mesh, spin-polarised): from 35 s (bands at 6 k-points) to 79 s (bands at 10 k-points) on 16 vCPUs, summing to 4.0 min.", "PBEsol+U single point, 5 runs (10 atoms, 16 k-points, spin-polarised): 4 to 31 s each on 4 vCPUs, summing to 54 s.", "PBEsol+U search for the lowest filling of the orbitals (10 atoms, 16 k-points, spin-polarised, light settings): 10 s on 4 vCPUs (AMD EPYC).", "PBEsol+U single point (10 atoms, 16 k-points, spin-polarised): 5 s on 4 vCPUs (AMD EPYC).", "Together these used 68 vCPU-minutes."]}}